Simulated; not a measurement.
{"formula": "Re2P", "space_group": "Pnma", "property": "the elastic constants, and the bulk, shear and Young's moduli, in HSE06", "method": {"name": "small strains in HSE06, starting from the crystal as relaxed in HSE06", "program": "dft", "run_in": "HSE06", "as_run": ["The DFT code strained the relaxed crystal in HSE06. Its stresses are corrected for a coarse k-mesh by runs of r²SCAN. r²SCAN has next to no gap there, so a second coarse mesh checks that correction."], "in_general": "The crystal is relaxed in HSE06, with D3 dispersion if its ground state is in HSE06+D3 or has layers, chains or molecules, and strained slightly along each independent direction, in its magnetic order. Each cell's atoms are relaxed on a coarse k-mesh, and r²SCAN's change of stress on a fine one corrects for that, except in magnetic, correlated or nearly gapless insulators. The moduli are Hill's means at 0 K. The DFT code relaxes the crystal and each strained cell's atoms, and gives the stresses. Our own scripts combine them and fit the constants.", "caveats": ["Those differ slightly, which adds to the error of any difference between the runs, and can by itself fail a check."]}, "values": {"bulk_modulus_in_HSE06_in_GPa": 339, "shear_modulus_in_HSE06_in_GPa": 215, "Young's_modulus_in_HSE06_in_GPa": 532}, "structure": {"cell": {"a": 5.501, "b": 2.933, "c": 10.004}, "sites": [["Re", "4c", 0.1473, 0.25, 0.2135], ["Re", "4c", 0.175, 0.25, 0.9353], ["P", "4c", 0.099, 0.25, 0.6011]], "relaxed_in": "HSE06", "starting_structure": "a measured one from the Crystallography Open Database"}, "notes_on_the_results": {"notes": ["The DFT code strained the relaxed crystal in HSE06. Its stresses are corrected for a coarse k-mesh by runs of r²SCAN. r²SCAN has next to no gap there, so a second coarse mesh checks that correction.", "Elastic constants in GPa (atoms relaxed under strains of about 2%, x along a and y in the plane of a and b): C₁₁ = 727, C₁₂ = 223, C₁₃ = 216, C₂₂ = 568, C₂₃ = 176, C₃₃ = 560, C₄₄ = 243, C₅₅ = 218, C₆₆ = 206.", "A polycrystal, by Hill's mean: bulk modulus 339 GPa, shear modulus 215 GPa, Young's modulus 532 GPa, Poisson's ratio 0.24.", "With 120 k-points on the coarse mesh in place of 72, the bulk and shear moduli are 339 and 215 GPa, and single strains' stiffnesses move by up to 1%.", "Held at HSE06's lattice and not its own, and with its atoms relaxed, r²SCAN gives a bulk modulus of 338 GPa and a shear modulus of 205 GPa."], "on_the_method": {"caveats": ["With 120 k-points on the coarse mesh in place of 72, the bulk and shear moduli are 339 and 215 GPa, and single strains' stiffnesses move by up to 1%."]}}, "run_times": {"this_calculation": ["r²SCAN relaxation in a fixed cell for the elastic constants, 7 runs (12 atoms, 1,320 k-points): from 80 s (5 steps) to 3.5 min (7 steps) on 16 vCPUs, summing to 15 min.", "HSE06 relaxation in a fixed cell for the elastic constants, 6 runs (12 atoms, 72 k-points): from 3.0 min (4 steps) to 5.9 min (7 steps) on 16 vCPUs (AMD EPYC), summing to 24 min.", "r²SCAN single point for the elastic constants, 12 runs (12 atoms): from 8 s (72 k-points) to 19 s (120 k-points) on 4 vCPUs (AMD EPYC), summing to 2.7 min.", "r²SCAN single point for the elastic constants, 6 runs (12 atoms, 1,320 k-points): 13 to 22 s each on 16 vCPUs (AMD EPYC), summing to 98 s.", "HSE06 single point for the elastic constants, 6 runs (12 atoms, 120 k-points): 69 s to 2.8 min each on 16 vCPUs, summing to 9.0 min.", "Together these used 13 vCPU-hours."]}}